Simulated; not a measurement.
{"formula": "La3Ag2Ga", "space_group": "P-3m1", "property": "Bader charges", "method": {"name": "r²SCAN, with Bader's analysis of the density", "program": "our DFT code", "known_error": "In our tests on over 100 crystals, our DFT code's and VASP's mean charges of an element differed by 0.01 e in the median, and by about 0.3 e at most, in perchlorates, where our DFT code's match a calculation with all the electrons."}, "notes": ["Sites are numbered by element in the order of the structure's list, and are given only where an element's atoms differ by 0.05 e or more.", "A Bader charge is not an oxidation state: in a salt it's usually smaller, and in an alloy it also counts how the atoms share the space.", "Our own script averages the atoms' charges, and gives any maximum of the density on a bond between two like atoms of a non-metal or metalloid to those atoms.", "Electrons between the atoms, as in an electride, count as an atom's unless the density has a maximum there."], "caution": "The crystal's structure or ground state is in some doubt; see the notes after the results.", "values": {"mean_charges_e": {"La": 1.28, "Ag": -1.2, "Ga": -1.44}, "charges_of_unlike_sites_e": {"Ag1": -1.11, "Ag2": -1.29, "Ag3": -1.2}, "mean_basin_volumes_Å3": {"La": 25.0, "Ag": 29.7, "Ga": 30.9}}, "structure": {"cell": {"a": 5.38, "c": 13.201}, "sites": [["La", "2c", 0, 0, 0.2477], ["La", "2d", "1/3", "2/3", 0.0834], ["La", "2d", "1/3", "2/3", 0.5868], ["Ag", "1a", 0, 0, 0], ["Ag", "1b", 0, 0, 0.5], ["Ag", "2d", "1/3", "2/3", 0.3362], ["Ga", "2d", "1/3", "2/3", 0.8341]], "relaxed_in": "r²SCAN", "starting_structure": "a calculated one from the Alexandria database"}, "ground_state": {"method": "r²SCAN", "program": "our DFT code", "energy_above_hull_meV_per_atom": 19, "magnetic_order": "ferromagnetic", "kind_of_order_is_decided_in_this_method": false}, "notes_on_the_results": {"notes": ["The remaining notes are on the crystal's structure and ground state.", "The magnetic order is undecided, since the lowest states are too close to rank with confidence. DFT often gives a metal weak moments that the real one lacks, so this one's may not be real."]}, "run_times": {"this_property": ["Our DFT code, r²SCAN single point with Bader charges (12 atoms, 243 k-points, spin-polarised): 32 s on 16 vCPUs (Intel Xeon)."]}}